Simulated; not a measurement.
{"formula": "AgCd2GaS4", "space_group": "Pmn2_1", "property": "point defect", "of": {"defect": "interstitial H"}, "method": {"name": "r²SCAN supercell at one k-point, searched from several starting structures in PBEsol, corrected for its size, and set against HSE06's band edges", "program": "VASP 6.6.1, with our DFT code for the band edges and the permittivity, and pydefect 0.10.1 for the correction", "known_error": "Hydrogen's levels were 0.07 eV from measured ones on average in eight semiconductors; formation energies were 0.5 eV off for Schottky and Frenkel pairs, nearly all in halides, and a like calculation of neutral oxygen vacancies was 0.8 eV off."}, "notes": ["Charges from +1 to −1 were calculated, in a supercell of 48 atoms whose images lie 9.6 Å apart. There, at one mean-value k-point, away from Γ, VASP relaxed twelve defect structures with PBEsol, and then, with r²SCAN, the best at each charge that the defect held. A relaxation stops, often at its first step in the second functional, once it is predicted to gain under 4 meV more in the first or 8 meV in the second, and that gain is counted. One that runs out of steps may have up to 50 meV left. The size correction (after Kumagai and Oba) uses a static permittivity of 8.8 to 9.2 by axis.", "H₂ is taken as no richer than at 1000 K and 1 bar, and all else is at 0 K. Steam and hydrogen's other gaseous compounds are counted only as solids at 0 K, so in a crystal that hydrogen reduces easily the true formation energy is higher.", "Only its likeliest places were calculated, so a lower one may have been missed. Only the nearest neighbours are listed, so longer bonds may be left out.", "The remaining notes are on the crystal's structure and ground state.", "r²SCAN puts Cu's and Ag's filled d levels too high, so such a compound's gap is typically 0.6 to 1.1 eV too narrow, and can close."], "values": {"host_band_gap_eV": 2.22, "stable_charges": [1, -1], "transition_levels": [{"charges": "+1/-1", "above_valence_band_eV": 2.02, "below_conduction_band_eV": 0.2}], "formation_energy_with_fermi_level_at_valence_band_top_eV": {"+1": 0.02, "-1": 4.06}, "formation_energy_with_fermi_level_in_mid_gap_eV": 1.13, "growth_for_these_energies": {"favours_the_defect": "most", "chemical_potentials_from_elements_at_0_K_eV": {"H": -0.71}, "in_equilibrium_with": ["H₂ gas at 1000 K and 1 bar"]}}, "structure": {"cell": {"a": 8.178, "b": 6.926, "c": 6.631}, "sites": [["Ag", "2a", 0, 0.1596, 0], ["Cd", "4b", 0.2472, 0.3239, 0.496], ["Ga", "2a", 0, 0.8228, 0.4998], ["S", "2a", 0, 0.1338, 0.6146], ["S", "2a", 0, 0.8201, 0.1557], ["S", "4b", 0.2324, 0.6749, 0.6125]], "relaxed_in": "r²SCAN", "starting_structure": "a measured one from the Crystallography Open Database"}, "ground_state": {"method": "r²SCAN", "program": "our DFT code", "energy_above_hull_meV_per_atom": 0, "magnetic_order": "none"}, "notes_on_the_results": {"notes": ["Aligned by the mean electrostatic potential, HSE06's valence-band top lies 0.45 eV below r²SCAN's, and its conduction-band bottom 0.21 eV above r²SCAN's, whose gap is 1.57 eV with the supercell's settings. Unless it is said below, a deep level stays put while those edges move, so its depth changes by that edge's shift.", "The level (+1/−1) takes more than one electron at once (negative U), and there the charge 0 lies 0.17 eV higher by a hydrogen-like estimate.", "At a charge of +1, it has 1 S at 1.39 Å, and one Ag atom has moved 0.7 Å away from it. At a charge of −1, it has 1 Ga at 1.61 Å, and one Ga atom has moved 0.9 Å towards it."]}, "run_times": {"this_property": ["Our DFT code, r²SCAN single point (16 atoms, 36 k-points): 11 s on 4 vCPUs (AMD EPYC).", "Our DFT code, HSE06 single point (16 atoms, 36 k-points): 1.9 min on 16 vCPUs (AMD EPYC).", "Our DFT code, r²SCAN single point with band energies (16 atoms, 54 k-points, bands at 4 k-points): 26 s on 4 vCPUs (AMD EPYC).", "Our DFT code, r²SCAN DFPT Γ-point phonons, permittivity and Born charges with their ground state (16 atoms, 48 k-points, 180-point k-mesh for the density and further k-points of its own for the field's response): 3.2 min on 16 vCPUs (AMD EPYC).", "pydefect, finite-size charge corrections, 13 runs: 2 to 3 s each on 4 vCPUs, summing to 32 s.", "Its runs, timed or not, include those on the perfect crystal, and any on an element, but not those behind its hull of competing phases."]}}